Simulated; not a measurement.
{"formula": "TlCl", "space_group": "Pm-3m", "property": "the elastic constants, and the bulk, shear and Young's moduli", "method": {"name": "small strains, starting from the crystal as relaxed in optB88-vdW", "program": "VASP 6.6.1", "run_in": "optB88-vdW", "as_run": ["VASP strained the relaxed crystal, in optB88-vdW."], "in_general": "The cell is strained slightly along each independent direction, its atoms are relaxed, and the elastic constants are read from the stresses, in the ground state's own method and magnetic order. The moduli are Hill's means for a dense polycrystal at 0 K. They say how a perfect crystal gives at first, and nothing of when it yields or breaks. Our DFT code, VASP or ABINIT gives the forces and stresses, and our own scripts fit the constants to them. Outside our DFT code they also relax the atoms, and they correct VASP's stress for its cutoff."}, "notes": ["VASP strained the relaxed crystal, in optB88-vdW."], "structure": {"cell": {"a": 3.841}, "sites": [["Tl", "1a", 0, 0, 0], ["Cl", "1b", 0.5, 0.5, 0.5]], "relaxed_in": "optB88-vdW", "starting_structure": "a measured one from the Crystallography Open Database"}, "values": {"bulk_modulus_in_GPa": 28, "shear_modulus_in_GPa": 11, "Young's_modulus_in_GPa": 30}, "notes_on_the_results": {"notes": ["Elastic constants in GPa (atoms relaxed under strains of about 1%): C₁₁ = 46.6, C₁₂ = 18.8, C₄₄ = 9.9.", "A polycrystal, by Hill's mean: bulk modulus 28.1 GPa, shear modulus 11.3 GPa, Young's modulus 29.9 GPa, Poisson's ratio 0.32."]}, "run_times": {"this_calculation": ["The learned potential PET-OMat, finite-difference Hessian to precondition DFT's relaxation, 2 runs (2 atoms): 1 s each on 4 vCPUs (AMD EPYC).", "VASP, optB88-vdW relaxation in a fixed cell for the elastic constants, 2 runs (2 atoms, 500 k-points, 1 step): 21 to 26 s each on 16 vCPUs (AMD EPYC).", "Together these used 13 vCPU-minutes."]}}